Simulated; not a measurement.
{"formula": "Sc3Ni2Si2", "space_group": "Pbcm", "property": "relaxed structure and formation energy", "method": {"name": "r²SCAN", "program": "dft", "known_error": "On alloys and other crystals with few anions or none in our tests, it missed measured formation enthalpies by 0.05 eV per atom and volumes by 1.5% on average. Its competing phases and elements may have used any of our builds. Put on one zero, their energies agreed within 0.13 meV per atom in nine of ten, but about one magnetic run in fifty ended in another state."}, "notes": ["A learned potential took the relaxation's first steps, and DFT finished it. No distortion of lower symmetry was looked for, except any that an order of spins or orbitals brings, so the crystal may be unstable against one.", "The hull is built from a list of measured and predicted phases of these elements, in the same method. Most of those were relaxed by a learned potential and then loosely by DFT, which in a few left the potential's cell as it was.", "In our tests the cohesive energies of 22 transition metals missed by 0.4 eV per atom on average, and a compound carries its elements' errors in proportion.", "The states at the Fermi level are averaged over about 0.1 eV.", "A label such as Sc1 counts that element's sites, in the structure's order.", "The formation energy is relative to hcp Sc (ferromagnetic in r²SCAN, unlike the real metal; the moments lower that metal by about 40 meV per Sc atom), ferromagnetic fcc Ni and diamond Si.", "Our list of phases has no other structure of this formula, so none was compared."], "structure": {"cell": {"a": 5.231, "b": 7.27, "c": 11.872}, "sites": [["Sc", "4d", 0.1333, 0.2452, 0.25], ["Sc", "8e", 0.3658, 0.602, 0.103], ["Ni", "8e", 0.1226, 0.5382, 0.5897], ["Si", "4c", 0.1536, 0.25, 0], ["Si", "4d", 0.3526, 0.8927, 0.25]], "relaxed_in": "r²SCAN", "before_relaxation": {"source": "a calculated one from the Alexandria database", "space_group": "Pbcm", "cell": {"a": 5.253, "b": 7.286, "c": 11.945}, "sites": [["Sc", "4d", 0.1345, 0.243, 0.25], ["Sc", "8e", 0.3673, 0.6005, 0.1036], ["Ni", "8e", 0.1214, 0.5409, 0.5894], ["Si", "4c", 0.1632, 0.25, 0], ["Si", "4d", 0.3528, 0.8901, 0.25]]}}, "values": {"formation_energy_eV_per_atom": -0.797, "energy_above_hull_meV_per_atom": 15, "cohesive_energy_eV_per_atom": 5.19, "band_gap_eV": 0.0, "states_at_fermi_level_per_eV_per_atom": 0.78, "unenhanced_sommerfeld_coefficient_mJ_per_K2_per_mol_of_atoms": 1.84, "density_g_per_cm3": 4.54, "volume_Å3_per_atom": 16.12, "magnetic_order": "none", "dimensions_of_bonding": 3, "is_polar": false, "nearest_neighbours_Å": {"Ni–Si": 2.31, "Sc–Ni": 2.66, "Sc–Si": 2.74}, "neighbours": {"Sc1": "5 Si at 2.76 to 2.97 Å, 4 Ni (2 at 2.80 and 2 at 2.81 Å) and 6 Sc (2 at 3.31, 2 at 3.32 and 2 at 3.35 Å)", "Sc2": "4 Ni at 2.66 to 2.91 Å, 5 Si at 2.74 to 3.17 Å and 6 Sc at 3.19 to 3.49 Å", "Ni": "3 Si (1 at 2.31 and 2 at 2.36 Å), 1 Ni at 2.55 Å and 6 Sc at 2.66 to 2.91 Å", "Si1": "4 Ni at 2.36 Å and 6 Sc (2 at 2.97, 2 at 3.00 and 2 at 3.05 Å)", "Si2": "2 Ni at 2.31 Å (111° apart) and 7 Sc at 2.74 to 2.89 Å"}, "shortest_distances_of_other_pairs_Å": {"Si–Si": 3.95}, "lowest_mixture_of_other_formulas": [{"formula": "Sc2Ni3Si", "space_group": "P6_3/mmc", "share_of_atoms": 0.367, "formation_energy_eV_per_atom": -0.735, "structure_is_by_analogy": true}, {"formula": "Sc5Si3", "space_group": "P6_3/mcm", "share_of_atoms": 0.327, "formation_energy_eV_per_atom": -0.81, "structure_is_from": "the Materials Project"}, {"formula": "ScNiSi", "space_group": "Pnma", "share_of_atoms": 0.306, "formation_energy_eV_per_atom": -0.909, "structure_is_from": "the Materials Project"}], "energy_above_that_mixture_meV_per_atom": 15}, "notes_on_the_results": {"notes": ["Weak moments appear on a coarse mesh of k-points, but the finest leaves only a net 0.52 μB in its cell of 28 atoms, which counts as a trace."]}, "run_times": {"relaxation_and_ground_state": ["The learned potential PET-OMat, first guess at the structure, which DFT may not use (28 atoms): 7 s on 4 vCPUs (AMD EPYC).", "r²SCAN single point (28 atoms, 24 k-points, spin-polarised): 72 s on 4 vCPUs (Intel Xeon).", "r²SCAN single point, 14 runs: from 10 s (28 atoms, 105 k-points, spin-polarised, light settings) to 2.5 min (56 atoms, 48 k-points, spin-polarised, light settings) on 16 vCPUs, summing to 15 min.", "r²SCAN relaxation, 2 runs (28 atoms, 108 k-points, spin-polarised, 5 steps): 58 to 84 s each on 16 vCPUs (AMD EPYC).", "r²SCAN single point with band energies (28 atoms, 108 k-points, bands at 108 k-points): 19 s on 16 vCPUs (AMD EPYC).", "Together these used 4.9 vCPU-hours."]}}